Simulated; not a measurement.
{"formula": "ZrTaSe4", "space_group": "C2/m", "property": "one free layer's structure and bands, and the energy to peel it off the crystal", "method": {"name": "r²SCAN+rVV10", "program": "dft", "known_error": "In our tests its exfoliation energies lay within the wide scatter of measurements for three crystals and 35% under the one measurement for a fourth, and of gapless layers only graphene has been compared, whose work function it put 0.3 eV too low."}, "notes": ["The layer's values leave out spin–orbit coupling.", "The shortest contact between the crystal's layers is Se–Se.", "The layer was relaxed with about 14 Å of vacuum between its images, keeping its symmetry, and wasn't tested for distortions or unstable vibrations. Its cell is converged to about 0.3% by its stress, with any steps made between relaxations in fixed cells.", "The space group and the ground state are the bulk crystal's, as are the sizes of the errors in the later notes, though their warnings about the method hold for the layer too."], "caution": "Some of these results are doubtful; see the notes after them.", "structure": {"free_layer": {"layer_group_in_its_standard_setting": "p2/m11", "cell": {"a": 3.617, "b": 6.3, "gamma": 90.0}, "columns": ["element", "x", "y", "height_Å"], "atoms": [["Zr", 0.0, 0.0, 0.0], ["Ta", 0.5, 0.5, 0.0], ["Se", 0.5, 0.1778, -1.621], ["Se", 0.0, 0.6584, -1.596], ["Se", 0.0, 0.3416, 1.596], ["Se", 0.5, 0.8222, 1.621]], "relaxed_in": "r²SCAN+rVV10"}, "bulk_crystal": {"cell": {"a": 14.01, "b": 3.617, "c": 6.3, "beta": 117.11}, "sites": [["Zr", "2a", 0, 0, 0], ["Ta", "2d", 0, 0.5, 0.5], ["Se", "4i", 0.1282, 0, 0.4715], ["Se", "4i", 0.3702, 0, 0.046]], "relaxed_in": "r²SCAN+rVV10", "starting_structure": "a calculated one from the Alexandria database"}}, "values": {"exfoliation_energy_meV_per_Å2": 21.6, "exfoliation_energy_meV_per_atom": 82, "exfoliation_energy_from_a_better_stacking_meV_per_Å2": 21.9, "layer_band_gap_eV": 0.0, "layer_states_at_fermi_level_per_eV_per_atom": 0.35, "layer_work_function_eV": 5.01, "layer_magnetic_order": "none", "layer_thickness_between_outermost_nuclei_Å": 3.24, "layer_strain_when_freed_percent": 0.0, "layer_spacing_in_the_crystal_Å": 6.24, "shortest_contact_between_layers_Å": 3.63}, "ground_state": {"method": "r²SCAN+rVV10", "program": "dft", "energy_above_hull_meV_per_atom": 39, "magnetic_order": "none"}, "notes_on_the_results": {"notes": ["By an estimate from runs of rigid layers, the crystal would gain 0.3 meV/Å² by sliding its layers to another stacking."]}, "run_times": {"this_property": ["r²SCAN+rVV10 single point, 11 runs (6 atoms): from 14 s (135 k-points, spin-polarised, cell with vacuum) to 33 s (1,485 k-points) on 16 vCPUs (AMD EPYC), summing to 4.1 min.", "r²SCAN+rVV10 single point, 2 runs (6 atoms, 135 k-points, cell with vacuum): 20 to 25 s each on 4 vCPUs (AMD EPYC).", "r²SCAN+rVV10 relaxation in a fixed cell, 3 runs (6 atoms, 135 k-points, cell with vacuum): from 8 s (4 steps) to 12 s (5 steps) on 16 vCPUs (AMD EPYC), summing to 28 s.", "r²SCAN+rVV10 single point with band energies (6 atoms, 135 k-points, bands at 168 k-points, cell with vacuum): 13 s on 16 vCPUs (AMD EPYC).", "Together these used 80 vCPU-minutes."]}}